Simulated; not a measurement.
{"formula": "Co5Se8", "space_group": "F-43m", "property": "band gap", "method": {"name": "HSE06, without phonons or spin–orbit coupling", "program": "dft", "known_error": "In our tests HSE06 left no gap in two magnets that are measured to have one of about 1 eV or more."}, "notes": ["The calculation keeps the crystal's symmetry, so it could miss a gap that needs orbitals or charges to order, or atoms to pair.", "The remaining notes are on the crystal's structure and ground state.", "Without a U, r²SCAN can turn an insulating sulfide or selenide with moments into a metal, as r²SCAN did GaV₄S₈ in our tests, though most such metals had no gap in HSE06 either.", "r²SCAN can give a metal moments that are too large, or that the real one lacks, and can choose the wrong order."], "structure": {"cell": {"a": 9.886}, "sites": [["Co", "4a", 0, 0, 0], ["Co", "16e", 0.3782, 0.3782, 0.3782], ["Se", "16e", 0.135, 0.135, 0.135], ["Se", "16e", 0.6142, 0.6142, 0.6142]], "relaxed_in": "r²SCAN", "starting_structure": "a calculated one from the Alexandria database"}, "values": {"band_gap_eV": 0.0}, "ground_state": {"method": "r²SCAN", "program": "dft", "energy_above_hull_meV_per_atom": 19, "band_gap_eV": 0.0, "magnetic_order": "ferromagnetic"}, "notes_on_the_results": {"notes": ["It isn't counted as a half-metal in HSE06: the minority spin has a gap of 1.48 eV, but the Fermi level lies at or beyond its lower edge."]}, "run_times": {"this_property": ["HSE06 single point with band energies, 2 runs (13 atoms, 4×4×4 k-mesh, bands at 4 k-points, spin-polarised): 2.3 to 2.5 min each on 16 vCPUs (AMD EPYC).", "PBEsol+U single point, 2 runs (13 atoms, 16 k-points, spin-polarised): 8 s each on 4 vCPUs (AMD EPYC).", "PBEsol+U search for the lowest filling of the orbitals (13 atoms, 16 k-points, spin-polarised, light settings): 89 s on 4 vCPUs (AMD EPYC).", "Together these used 84 vCPU-minutes."]}}